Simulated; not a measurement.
{"formula": "SrCa2P2", "space_group": "P-3m1", "property": "point defect", "of": {"defect": "Sr on Ca's site"}, "method": {"name": "r²SCAN+rVV10 supercell at one k-point, searched from several starting structures in PBEsol, corrected for its size, and set against HSE06's band edges", "program": "VASP 6.6.1, with our DFT code for the band edges and the permittivity, and pydefect 0.10.1 for the correction"}, "notes": ["Charges from +2 to −2 were calculated, in a supercell of 50 atoms whose images lie 11.0 Å apart. There, at one mean-value k-point, away from Γ, VASP relaxed 15 defect structures with PBEsol, and then, with r²SCAN+rVV10, the best at each charge that the defect held. A relaxation stops, often at its first step in the second functional, once it is predicted to gain under 4 meV more in the first or 8 meV in the second, and that gain is counted. One that runs out of steps may have up to 50 meV left. The size correction (after Kumagai and Oba) uses a static permittivity of 12.0 to 14.9 by axis.", "An electron that might trap itself beside it wasn't sought. Only the nearest neighbours are listed, so longer bonds may be left out.", "The remaining notes are on the crystal's structure and ground state.", "The gap in r²SCAN+rVV10 is typically 20 to 30% too narrow, by our tests."], "caution": "Some of these results are doubtful; see the notes after them.", "structure": {"cell": {"a": 4.689, "c": 7.435}, "sites": [["Sr", "1a", 0, 0, 0], ["Ca", "2d", "1/3", "2/3", 0.3532], ["P", "2d", "1/3", "2/3", 0.7555]], "relaxed_in": "r²SCAN+rVV10", "starting_structure": "a calculated one from the Alexandria database"}, "values": {"host_band_gap_eV": 2.32, "stable_charges": [0], "transition_levels": [], "formation_energy_with_fermi_level_at_valence_band_top_eV": {"0": 0.14}, "formation_energy_with_fermi_level_in_mid_gap_eV": 0.14, "growth_for_these_energies": {"favours_the_defect": "most", "chemical_potentials_from_elements_at_0_K_eV": {"Sr": -0.41, "Ca": -0.61}, "in_equilibrium_with": ["solid Sr₃P₂ from the Materials Project"]}, "opposite_growth": {"chemical_potentials_from_elements_at_0_K_eV": {"Sr": -0.58, "Ca": -0.49}, "in_equilibrium_with": ["solid Ca₃P₂ from OQMD"], "adds_to_formation_energy_eV": 0.29}}, "ground_state": {"method": "r²SCAN+rVV10", "program": "our DFT code", "energy_above_hull_meV_per_atom": 0, "magnetic_order": "none"}, "notes_on_the_results": {"notes": ["Aligned by the mean electrostatic potential, HSE06's valence-band top lies 0.24 eV below r²SCAN+rVV10's, and its conduction-band bottom 0.15 eV above r²SCAN+rVV10's, whose gap is 1.93 eV with the supercell's settings. Unless it is said below, a deep level stays put while those edges move, so its depth changes by that edge's shift.", "The defect is neutral at every Fermi level, with no level in the gap.", "At a charge of 0, it has 4 P at 2.92 to 3.09 Å and 3 Ca at 3.52 Å, where Ca had 4 P at 2.83 to 2.99 Å and 3 Ca at 3.48 Å.", "With the Fermi level at the valence-band top, the formation energy is 1.51 eV at a charge of +2 and 2.42 eV at +1. By these runs those charges are never stable, and in a larger cell the defect may not keep them."], "on_the_method": {"known_error": "This sort of defect wasn't checked systematically, but donors' levels deeper than 0.1 eV were 0.4 eV from measured ones on average, and anion vacancies' 0.6 eV; formation energies were 0.5 eV off for Schottky and Frenkel pairs, nearly all in halides, and a like calculation of neutral oxygen vacancies was 0.8 eV off."}}, "run_times": {"this_property": ["Our DFT code, r²SCAN single point, 2 runs (5 atoms): 5 s (75 k-points) and 7 s (320 k-points) on 4 vCPUs (AMD EPYC).", "Our DFT code, r²SCAN single point with band energies, 2 runs (5 atoms, 75 k-points): 5 s (bands at 21 k-points) and 9 s (bands at 68 k-points) on 4 vCPUs (AMD EPYC).", "Our DFT code, HSE06 single point with band energies (5 atoms, 75 k-points, bands at 4 k-points): 29 s on 16 vCPUs (AMD EPYC).", "Our DFT code, r²SCAN single point with band energies (5 atoms, 144 k-points, bands at 4 k-points): 7 s on 4 vCPUs (AMD EPYC).", "Our DFT code, r²SCAN DFPT Γ-point phonons, permittivity and Born charges with their ground state (5 atoms, 144 k-points, further k-points of its own for the field's response): 12 s on 16 vCPUs (AMD EPYC).", "pydefect, finite-size charge corrections, 16 runs: 2 to 3 s each on 4 vCPUs (AMD EPYC), summing to 33 s.", "Its runs, timed or not, include those on the perfect crystal, and any on an element, but not those behind its hull of competing phases."]}}